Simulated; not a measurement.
{"property": "core-level binding energies and their shifts (XPS)", "surface": "Ru(0001), with a quarter layer of O in hcp hollows (2×2)", "species": "NO (nitric oxide), adsorbed whole. Its N is bonded to 1 Ru of the surface.", "structure_from": "r²SCAN+rVV10 in our DFT code relaxed it, after a search with a learned potential. It's the lowest structure found in which the adsorbate stays whole, and its reactions, which may lead lower, weren't searched for. In that functional it lies at -2.72 eV from the clean slab and the free adsorbate.", "series": ["Core levels after adsorption of light diatomic gases on Ru(0001), with a quarter layer of O in hcp hollows (2×2), changing the molecule", "Core levels after adsorption of NO on metals with adsorbed O, changing the metal, with its usual cover of O", "Core levels after adsorption of NO on the metals, nitrides and oxides that meet in selective deposition, changing the surface", "Core levels after adsorption of NO on Ru(0001), changing how the surface is ended"], "slab": "The slab was cut from the bulk crystal, with 4 atomic layers. The lowest 2 are held at the bulk's places. Here its cell has 64 Ru, 5 O and N in all, on 1.01 nm², which makes 0.99 of the added species per nm².", "definition": "A binding energy is the energy that takes one electron out of that atom's core shell, with the other electrons relaxed and the nuclei held, as in the main line of an X-ray photoelectron spectrum (XPS). It counts from the Fermi level. For a shift from a gas, the clean face's work function is added. A shift is this line less the other, so that a positive one is a higher binding energy. Its initial-state part is the change in the depth of the shell's Kohn–Sham level without a hole, and its final-state part is the rest, which is negative where the hole is better screened. Satellites, multiplets and vibrations are left out.", "method": "Plane-wave PAW DFT in VASP 6.6.1, in r²SCAN, RPBE and PBEsol, all on that one structure, with a cutoff of 450 eV, real-space projectors, Gaussian smearing of 0.15 eV, a shifted 3×3 mesh, and the Coulomb kernel cut off across the vacuum. The PAW files are Ru, O and N_GW. Each energy is the difference of two self-consistent total energies, with and without the hole (ΔSCF). The hole is spherical and has no spin, and the rest of the core is frozen. The runs have no spin. The electron goes to the Fermi level. Our own classical correction, for a charge and its mirror image with the calculated dipole, takes out the repulsion of the hole's periodic images. Charges are Bader's, from critic2, and count the hole's own. They're only a rough guide to a shift, since a hole makes its atom's basin swell, and the border between two atoms of one element moves easily. So a species' gain of Bader electrons overstates what the hole draws from the slab, most of all where its atom is bonded to the surface. A bond here is a distance within about 0.4 Å of the sum of two covalent radii.", "scale": "The calculation gives only differences, so each functional is made to match one measured line of each element, which no shift depends on: N 1s at 405.52 eV in NH3 gas (as given by Jana and Herbert, 2023); O 1s at 539.9 eV in H2O gas (as given by Ozaki et al., 2016); Ru 3d5/2 at 280 eV from the Fermi level in ruthenium (as given by the X-Ray Data Booklet).", "known_errors": "Our lab check was on faces of metals, clean and with atoms or small molecules. r²SCAN missed 19 measured shifts of the substrate's own top atoms by 0.07 eV on average, or 20% of their mean size (RPBE by 0.06 eV and PBEsol by 0.06 eV), and by 0.1 at most, and had the right sign in 15 of the 15 of 0.2 eV or more. It missed 34 binding energies by 0.20 eV on average, or 0.05% (RPBE by 0.26 eV and PBEsol by 0.27 eV), and by 0.7 at most. In a change of those from one species or surface to another it missed by 0.29 eV, or 23% of the changes' mean size. That met our own marks. On the molecules by which we chose the PAW files, r²SCAN's shifts differed on average from those of all-electron PySCF, whose whole core relaxes, by 0.04 eV for N (1%; 8 molecules; 0.02 eV in the final-state part alone), 0.03 eV for O (2%; 8 molecules; 0.05 eV in the final-state part alone) and 0.34 eV for Ru (5%; 3 molecules; 0.07 eV in the final-state part alone). In tests on Al, Cu or Ru, a line moved by 0.02 eV on average and 0.07 at most with the holes twice as far apart, at the same coverage (6 holes, in PBEsol); by 0.01 eV on average and 0.02 at most with a finer k-mesh (6 holes, in PBEsol); by 0.04 eV on average and 0.14 at most with a cutoff of 600 eV and exact projectors (6 holes, in r²SCAN). At the top of a tall species the holes' distance moved one by 0.11 eV. No thicker slab of a metal was tested. No shift of a surface species from a free molecule was checked against measurements, and such a one also has the error of the face's vacuum level. The lines are for this coverage, and include the field of the species in the other cells. In three PBEsol tests outside metals, a quarter of the coverage moved a line by 0.14 to 0.37 eV, or 14 to 27% of the species' change to the vacuum level. A line also depends on its structure: bonds 0.02 Å shorter moved one molecule's Hf 4f by 0.22 eV.", "substrate": {"about": "Its own lines are of a hole in a supercell of 96 atoms of the bulk crystal, at the slab's calculated lattice. The scales' crystals have lattices of their own, so even a pure metal's line can differ a little from the one that sets its scale.", "binding_energy_eV": {"Ru 3d5/2": {"r²SCAN": 279.99, "RPBE": 280.0, "PBEsol": 279.99}}, "clean_face's_work_function_eV": {"r²SCAN": 5.21, "RPBE": 5.02, "PBEsol": 5.3}, "work_function_with_the_species_in_r²SCAN_eV": 5.26}, "lines": [{"line": "N 1s", "atom": "N1", "which_is": "N in NO, bonded to O, and to Ru of the surface", "atoms_like_it_with_itself": 1, "bond_lengths_ang": {"O": [1.16], "surface Ru": [1.75]}, "height_over_the_clean_face's_outermost_heavy_atom_ang": 0.8, "binding_energy_eV": {"r²SCAN": 400.32, "RPBE": 400.19, "PBEsol": 400.4}, "shifts": [{"from": "free NH3's N bonded to 3 H", "eV": {"r²SCAN": 0.01, "RPBE": -0.31, "PBEsol": 0.18}, "initial-state_part_in_r²SCAN_eV": 5.7, "final-state_part_in_r²SCAN_eV": -5.69}], "in_r²SCAN": {"bader_charge_without_and_with_the_hole_e": [0.19, -0.33], "species'_gain_of_bader_electrons_with_the_hole": 1.09, "correction_for_the_hole's_images_already_included_eV": 0.0}}, {"line": "O 1s", "atom": "O2", "which_is": "O in NO, bonded to N", "atoms_like_it_with_itself": 1, "bond_lengths_ang": {"N": [1.16]}, "height_over_the_clean_face's_outermost_heavy_atom_ang": 2.0, "binding_energy_eV": {"r²SCAN": 532.2, "RPBE": 532.22, "PBEsol": 532.32}, "shifts": [{"from": "free H2O's O bonded to 2 H", "eV": {"r²SCAN": -2.49, "RPBE": -2.66, "PBEsol": -2.28}, "initial-state_part_in_r²SCAN_eV": 3.41, "final-state_part_in_r²SCAN_eV": -5.9}], "in_r²SCAN": {"bader_charge_without_and_with_the_hole_e": [-0.45, -0.43], "species'_gain_of_bader_electrons_with_the_hole": 1.01, "correction_for_the_hole's_images_already_included_eV": -0.01}}, {"line": "Ru 3d5/2", "atom": "Ru3", "which_is": "surface Ru bonded to 9 Ru, and to N of the species", "atoms_like_it_with_itself": 1, "bond_lengths_ang": {"Ru": "2.72 to 2.79", "species N": [1.75]}, "height_over_the_clean_face's_outermost_heavy_atom_ang": -0.9, "binding_energy_eV": {"r²SCAN": 280.39, "RPBE": 280.35, "PBEsol": 280.33}, "shifts": [{"from": "the substrate's own line", "eV": {"r²SCAN": 0.39, "RPBE": 0.36, "PBEsol": 0.34}, "initial-state_part_in_r²SCAN_eV": 0.13, "final-state_part_in_r²SCAN_eV": 0.26}], "in_r²SCAN": {"bader_charge_without_and_with_the_hole_e": [0.27, -0.04], "correction_for_the_hole's_images_already_included_eV": 0.0}}], "agreement_of_the_functionals": {"shifts_whose_sign_they_agree_on": 2, "shifts_whose_sign_they_disagree_on": 1, "their_mean_span": "0.31 eV, or 32% of the shifts' mean size"}, "clean_face's_top_atoms'_binding_energies_in_r²SCAN_eV": ["O bonded to 3 Ru, 0.0 Å deep: 530.12", "Ru bonded to O and 9 Ru, 1.1 Å deep: 280.10", "Ru bonded to 9 Ru, 1.2 Å deep: 279.49", "Ru bonded to 12 Ru, 3.2 Å deep: 280.20"], "structure": {"about": "In Å, with z along the outward normal. The atoms with lines are numbered, and the rest of the species and the slab's nearest atoms follow.", "cell_ang": [[10.788, 0.0, 0.0], [-5.394, 9.343, 0.0], [0.0, 0.0, 20.0]], "atoms": ["N1 0.00 0.00 0.00", "O2 0.00 0.00 1.16", "Ru3 0.00 0.01 -1.75", "Ru 1.44 2.31 -1.95", "Ru 2.71 0.10 -1.95", "Ru -1.28 -2.39 -1.95", "Ru -2.71 0.09 -1.95", "Ru -1.43 2.31 -1.95", "Ru 1.28 -2.38 -1.95", "Ru 1.36 0.79 -4.05", "Ru 0.00 -1.57 -4.05", "Ru -1.36 0.79 -4.06", "O -2.71 -1.56 -0.83", "O 0.00 3.13 -0.83", "O 2.71 -1.56 -0.83"]}, "run_times": ["the ground state of a slab in VASP, in PBEsol and then RPBE and then r²SCAN (70 atoms): 1,459 s on 16 vCPUs (AMD EPYC).", "a core hole of a slab in VASP, in PBEsol and then RPBE and then r²SCAN, 3 runs (70 atoms): 1,220 to 1,597 s each on 16 vCPUs (AMD EPYC, Intel Xeon)."]}